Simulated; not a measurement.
{"formula": "Sr2MgPt2In3", "space_group": "Cm", "property": "optical response and colour of a metal", "method": {"name": "r²SCAN", "program": "dft", "known_error": "In our tests on 21 metals, its reflectance near 633 nm missed the measured one by 4 percentage points in the median, but by 19 to 28 in copper, TiN and AuAl₂, and in an earlier test by 38 in VN."}, "notes": ["The spectrum is that of independent particles, without local fields or spin–orbit coupling. The free electrons' damping isn't calculated, but taken as 0.1 eV. The transitions between bands are smeared by 0.1 eV, and their lifetimes, which would smooth peaks and dips, are left out.", "A reflectance is a flat surface's at normal incidence, and the colour is that of its mirror reflection in daylight. They and ε are means over polarisations. The film is free-standing and has that mean ε, and the sunlight is AM1.5G. The sphere is far smaller than the wavelength, and a value for a range is a mean over photon energy. The dip is the lowest clear local minimum from 390 to 750 nm, and its place is only rough.", "The lowest plasmon is taken as the first energy at which ε₁ rises through zero with an ε₂ under 2, or under 5 if that zero is sharp. The strongest peak of energy loss can lie far higher. Over 8 eV ε₁ often grazes zero, so the plasmon can be many eV wide, and another zero could have counted. Its energy hasn't been tested against measurement."], "values": {"unscreened_plasma_energy_of_free_electrons_eV": 3.82, "least_unscreened_plasma_energy_over_polarisations_eV": 3.08, "polarisation_of_plasmon_and_onset": "in the direction in which the crystal conducts best", "lowest_plasmon_eV": 11.43, "interband_onset_eV": null, "reflectance_percent": {"450 nm": 51, "550 nm": 48, "633 nm": 50, "650 nm": 52}, "permittivity_at_633_nm": {"ε1": -2.1, "ε2": 12}, "dip_in_reflectance": {"wavelength_nm": 600, "reflectance_percent": 46}, "interband_ε2": {"0.5 eV": 67, "0.75 eV": 34, "1 eV": 29, "1.25 eV": 20, "1.5 eV": 20, "2 eV": 12, "3 eV": 13, "5 eV": 3.7}, "plasmonic_quality_−ε1/ε2_at_633_nm": 0.18, "colour_CIELAB": {"L*": 75, "a*": 2, "b*": -3, "C*": 3}, "sunlight_absorbed_by_an_opaque_piece_percent": 42, "daylight_through_a_10_nm_film_percent": 32, "width_of_hyperbolic_range_eV": 0.0, "absorption_of_a_small_sphere_in_water_um2_per_um3": {"400 to 700 nm": 19, "700 to 1350 nm": 6.5}, "mean_interband_ε2_from_800_to_2500_nm": 31}, "structure": {"cell": {"a": 10.935, "b": 4.453, "c": 8.061, "beta": 90.23}, "sites": [["Sr", "2a", 0, 0, 0], ["Sr", "2a", 0.1156, 0, 0.5006], ["Mg", "2a", 0.3901, 0, 0.3072], ["Pt", "2a", 0.2819, 0, 0.9984], ["Pt", "2a", 0.8356, 0, 0.4982], ["In", "2a", 0.4047, 0, 0.6914], ["In", "2a", 0.7127, 0, 0.1969], ["In", "2a", 0.7143, 0, 0.8056]], "relaxed_in": "r²SCAN", "starting_structure": "a calculated one from the Open Quantum Materials Database"}, "ground_state": {"method": "r²SCAN", "program": "dft", "energy_above_hull_meV_per_atom": 7, "magnetic_order": "none"}, "notes_on_the_results": {"notes": ["The free electrons' plasma energy is 3.82 eV (4.4 along b, 3.9 nearly perpendicular to the ab plane and 3.1 at 10° from a). The plasmon is given for light polarised in the direction in which the crystal conducts best. That polarisation's ε₁ first rises through zero at 1.30 eV, but with an ε₂ of 25 that is too damped to count as a plasmon. The lowest zero that is sharp, or has little loss, is the plasmon at 11.43 eV.", "For light polarised in the direction in which the crystal conducts best, the ε₂ of the transitions between bands is already over 1 at 0.3 eV, the lowest energy that is looked at, so no onset is given. A clear window, in which it stays under 1 just above the plasmon, is looked for only where the plasmon lies under 5 eV.", "At 633 nm, by axis, ε is −7.4 + 15i along b, −2.8 + 8.8i along c and 4.0 + 12i along a. Depending on the polarisation, the reflectance runs from 41 to 61%, a contrast of 20 points.", "Between 0.5 and 5 eV, a small sphere of it in water absorbs with its most prominent peak at 4.64 eV, where its cross-section for each volume is 121 μm² per μm³ and ε is −3.0 + 3.2i for the polarisation that absorbs most. The sphere's plasmon needs ε₁ near −3.5 and a small ε₂.", "From 1.73 eV to 2.96 eV, ε₁ is negative for one polarisation and positive for another, and that is the widest of several such stretches. But to count as hyperbolic it has to be larger in size than ε₂ in both, and no such range is 0.05 eV wide. Within that stretch it comes nearest at 2.02 eV, where ε is −5.5 + 14i along b and 5.1 + 13i at 3° from a."]}, "run_times": {"this_property": ["r²SCAN single point with independent-particle optics (8 atoms, 288 k-points, 144-point k-mesh for the optics, 129 bands, k·p interpolation between the k-points): 2.9 min on 4 vCPUs (AMD EPYC)."]}}